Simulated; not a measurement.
{"formula": "Hf2TiIr3", "space_group": "Immm", "property": "relaxed structure and formation energy", "method": {"name": "r²SCAN", "program": "dft", "known_error": "On alloys and other crystals with few anions or none in our tests, it missed measured formation enthalpies by 0.05 eV per atom and volumes by 1.5% on average. Its competing phases and elements may have used any of our builds. Put on one zero, their energies agreed within 0.13 meV per atom in nine of ten, but about one magnetic run in fifty ended in another state."}, "notes": ["A learned potential took the relaxation's first steps, and DFT finished it. No distortion of lower symmetry was looked for, except any that an order of spins or orbitals brings, so the crystal may be unstable against one.", "The values with spin–orbit coupling rest on a further run, with no atom moved. All the others leave it out.", "The hull is built from a list of measured and predicted phases of these elements, in the same method. Most of those were relaxed by a learned potential and then loosely by DFT, which in a few left the potential's cell as it was.", "In our tests the cohesive energies of 22 transition metals missed by 0.4 eV per atom on average, and a compound carries its elements' errors in proportion.", "The states at the Fermi level are averaged over about 0.1 eV.", "A label such as Ir1 counts that element's sites, in the structure's order.", "The formation energy is relative to hcp Hf, ω-Ti (lower in r²SCAN than its usual form) and fcc Ir.", "Our list of phases has no other structure of this formula, so none was compared."], "values": {"formation_energy_eV_per_atom": -1.041, "energy_above_hull_meV_per_atom": 0, "cohesive_energy_eV_per_atom": 7.5, "band_gap_eV": 0.0, "states_at_fermi_level_per_eV_per_atom": 0.36, "unenhanced_sommerfeld_coefficient_mJ_per_K2_per_mol_of_atoms": 0.85, "density_g_per_cm3": 16.09, "volume_Å3_per_atom": 16.88, "magnetic_order": "none", "formation_energy_with_spin_orbit_eV_per_atom": -1.039, "band_gap_with_spin_orbit_eV": 0.0, "states_at_fermi_level_with_spin_orbit_per_eV_per_atom": 0.38, "dimensions_of_bonding": 3, "is_polar": false, "nearest_neighbours_Å": {"Ti–Ir": 2.59, "Hf–Ir": 2.74}, "neighbours": {"Hf": "7 Ir (4 at 2.74, 1 at 2.76 and 2 at 3.01 Å), 6 Hf (2 at 3.12 and 4 at 3.50 Å) and 2 Ti at 3.38 Å", "Ti": "8 Ir (4 at 2.59 and 4 at 2.69 Å), 2 Ti at 3.12 Å and 4 Hf at 3.38 Å", "Ir1": "4 Ti at 2.69 Å, 6 Ir (4 at 3.01 and 2 at 3.12 Å) and 4 Hf at 3.01 Å", "Ir2": "2 Ti at 2.59 Å, 5 Hf (4 at 2.74 and 1 at 2.76 Å) and 4 Ir (2 at 3.01 and 2 at 3.12 Å)"}, "lowest_mixture_of_other_formulas": [{"formula": "HfIr", "space_group": "Cmcm", "share_of_atoms": 0.667, "formation_energy_eV_per_atom": -1.053, "structure_is_by_analogy": true}, {"formula": "TiIr", "space_group": "Cmmm", "share_of_atoms": 0.333, "formation_energy_eV_per_atom": -0.957, "structure_is_from": "OQMD"}], "energy_above_that_mixture_meV_per_atom": -20}, "structure": {"cell": {"a": 3.125, "b": 4.38, "c": 14.797}, "sites": [["Hf", "4i", 0, 0, 0.3259], ["Ti", "2b", 0, 0.5, 0.5], ["Ir", "2d", 0.5, 0, 0.5], ["Ir", "4i", 0, 0, 0.1397]], "relaxed_in": "r²SCAN", "before_relaxation": {"source": "a guess, made by putting other elements into another crystal's structure, and relaxing or resizing it with learned potentials", "space_group": "Immm", "cell": {"a": 3.155, "b": 4.423, "c": 14.586}, "sites": [["Hf", "4i", 0, 0, 0.3257], ["Ti", "2b", 0, 0.5, 0.5], ["Ir", "2d", 0.5, 0, 0.5], ["Ir", "4i", 0, 0, 0.1393]]}}, "notes_on_the_results": {"notes": ["The relaxed crystal is itself among the listed phases, one built by analogy with a form of Hf₂TiNi₃.", "No lower state came from starting with parallel or opposed spins."]}, "run_times": {"relaxation_and_ground_state": ["The learned potential PET-MAD, first guess at the structure, which DFT may not use (6 atoms): 11 s on 4 vCPUs (AMD EPYC).", "r²SCAN single point, 9 runs: from 6 s (6 atoms, 336 k-points, light settings) to 37 s (12 atoms, 168 k-points, spin-polarised, light settings) on 4 vCPUs, summing to 2.2 min.", "r²SCAN single point, 3 runs (12 atoms, spin-polarised, light settings): from 16 s (200 k-points) to 26 s (240 k-points) on 16 vCPUs (AMD EPYC), summing to 59 s.", "r²SCAN relaxation (6 atoms, 400 k-points, 6 steps): 21 s on 4 vCPUs (Intel Xeon).", "r²SCAN single point with band energies (6 atoms, 480 k-points, bands at 370 k-points): 9 s on 16 vCPUs (AMD EPYC).", "r²SCAN single point with density of states (6 atoms, 200 k-points, 1,600-point k-mesh for the density of states): 18 s on 4 vCPUs (AMD EPYC).", "r²SCAN+SOC single point with density of states (6 atoms, 200 k-points, 1,600-point k-mesh for the density of states): 15 s on 16 vCPUs (AMD EPYC).", "Together these used 34 vCPU-minutes."]}}